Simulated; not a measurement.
{"material": "amorphous La₅₄Al₄₆ oxide", "nominal_atomic_percent": {"Al": 18.4, "La": 21.6, "O": 60.0}, "how_its_cells_were_made": "The learned potential PET-MAD-S 1.6 cooled 6 melts of about 100 atoms (starting temperature 3500 to 3700 K) at 77 to 82 K/ps, with its pressure corrected to DFT's, to 45% of their starting temperature, and then to 300 K in a few ps. VASP, in r²SCAN+rVV10 without spin, then relaxed each glass's atoms and volume at 0 K. Springs kept the hot anions from pairing. So fast a quench leaves more disorder than a real glass has, and the composition may really crystallise or unmix.", "cell": "Number 6 of 6. One cell's values scatter about the glass's.", "atoms_in_the_cell": {"Al": 18, "La": 22, "O": 60}, "structure": {"method": "A learned potential's quench, last relaxed in r²SCAN+rVV10 by our DFT code.", "cubic_cell_side_angstrom": 11.263, "positions_angstrom": {"Al": [[2.49, 2.85, 3.98], [7.26, 8.64, 2.68], [2.82, 8.19, 1.75], [5.4, 6.93, 8.98], [6.4, 10.16, 9.73], [6.7, 1.28, 0.14], [5.71, 6.61, 0.91], [5.13, 8.73, 5.15], [2.44, 6.67, 7.44], [1.81, 10.06, 0.35], [0.26, 2.3, 6.31], [7.38, 6.57, 4.77], [2.0, 8.28, 4.87], [5.7, 1.42, 7.69], [9.83, 3.39, 3.77], [3.06, 11.08, 5.81], [4.79, 1.53, 4.82], [9.58, 2.2, 0.8]], "La": [[0.75, 4.21, 1.76], [2.8, 5.88, 10.64], [3.5, 9.65, 8.46], [11.17, 9.77, 6.63], [9.16, 10.32, 0.34], [8.92, 6.05, 1.09], [3.21, 2.44, 0.15], [8.01, 8.03, 7.61], [7.15, 4.34, 9.78], [6.56, 3.29, 2.72], [10.82, 4.22, 9.57], [10.91, 5.88, 6.13], [3.82, 5.65, 3.88], [10.53, 8.54, 3.05], [11.0, 7.67, 9.86], [1.09, 0.25, 3.18], [8.71, 0.82, 8.35], [3.25, 3.5, 7.37], [8.32, 0.16, 4.67], [0.77, 0.88, 9.3], [5.01, 10.98, 2.26], [7.49, 3.87, 6.39]], "O": [[7.03, 1.93, 9.85], [8.84, 3.53, 8.25], [2.56, 11.17, 10.48], [1.14, 5.99, 8.45], [2.1, 8.32, 0.05], [3.71, 7.08, 8.56], [3.72, 7.8, 4.67], [5.29, 6.18, 10.54], [0.91, 2.99, 7.8], [4.41, 9.91, 6.23], [6.16, 1.11, 3.85], [2.95, 9.99, 1.78], [11.24, 9.98, 9.28], [7.18, 1.36, 6.69], [9.09, 6.13, 9.95], [8.7, 10.07, 6.54], [0.45, 5.74, 0.01], [0.21, 7.74, 5.02], [10.62, 0.94, 6.97], [8.25, 2.81, 4.24], [6.85, 7.9, 1.15], [0.87, 2.77, 10.97], [6.58, 6.0, 8.14], [5.78, 8.64, 9.14], [2.01, 8.22, 6.8], [2.16, 11.16, 7.39], [3.1, 4.51, 1.17], [1.71, 7.8, 3.02], [4.18, 7.09, 1.68], [10.26, 7.69, 7.58], [4.24, 3.14, 4.36], [10.56, 3.46, 5.39], [6.66, 5.13, 1.23], [10.48, 10.57, 4.25], [9.32, 3.83, 0.22], [9.91, 1.14, 10.63], [5.35, 1.89, 1.09], [8.34, 10.0, 2.56], [5.44, 0.01, 8.72], [1.63, 1.92, 5.23], [2.22, 2.14, 2.4], [0.31, 10.44, 1.2], [10.44, 2.29, 2.44], [8.59, 5.99, 5.92], [8.12, 10.0, 9.44], [2.89, 5.49, 6.25], [8.23, 7.4, 3.47], [6.32, 5.22, 4.34], [3.6, 0.43, 4.16], [4.33, 1.31, 6.5], [6.47, 7.77, 5.72], [1.82, 10.05, 4.94], [10.0, 4.97, 3.01], [1.85, 4.47, 3.86], [5.89, 9.29, 3.61], [3.33, 3.83, 9.59], [5.63, 3.2, 7.83], [9.94, 8.15, 0.75], [6.38, 10.79, 0.12], [8.0, 1.56, 1.3]]}}, "density": {"method": "The volume that VASP's r²SCAN+rVV10 gave after the learned potential's quench.", "known_error": "It was 4% from the measured density (root mean square) in 45 oxide glasses and dense films.", "g_per_cm3": 5.23}, "thermal_conductivity": {"method": "Calculated by the harmonic theory of Allen and Feldman, in r²SCAN+rVV10 without spin, by our plane-wave PAW DFT code. That relaxed the cell's atoms again at its volume, to 0.003 eV/Å, and found its force constants by perturbation theory, at 500 eV and Γ. They were interpolated to 4×4×4 wavevectors, with the long-ranged forces of the Born charges. A mode's diffusivity sums its couplings to the others by the heat flux, and we gave that sum's delta function a Gaussian's standard deviation of 1.1 meV, which is four spacings of the lower half of the modes. The modes have Bose–Einstein statistics, and the structure is frozen at every temperature. Anharmonicity, the long free paths of sound waves, any electrons' heat and a film's interfaces are left out.", "known_error": "It usually reads low, and it failed its check on films. For about 55 bulk oxide glasses at room temperature, it gave a median 0.8 of the measured value, and 0.65 to 1.1 for eight in ten. About a quarter of those were measured as diffusivities, which we multiplied by our own heat capacities. For 19 oxide and nitride films the median was 0.8 too, but that range was 0.5 to 1.6, and it predicted the changes between one laboratory's films no better than assuming none. In–Zn and In–Ga–Zn oxides read 0.45 to 0.75, and no oxide of Hf or Zr could be checked. Other temperatures are nearly unchecked, and the cold values can be much lower still, as Si₃N₄'s was at 100 K.", "at_300_k_w_per_m_k": 0.806, "along_x_y_and_z_at_300_k_w_per_m_k": [0.783, 0.802, 0.831], "by_temperature_w_per_m_k": {"100 K": 0.409, "150 K": 0.568, "200 K": 0.678, "250 K": 0.753, "300 K": 0.806, "400 K": 0.869, "500 K": 0.905, "600 K": 0.926}}, "dielectric_response": {"method": "Perturbation theory in r²SCAN+rVV10 by our DFT code, on a shifted 2×2×2 mesh, with the ions' part from the harmonic modes at Γ. One soft mode can dominate that part in a cell.", "known_error": "These weren't themselves checked against measurements. In 356 oxide cells both constants were a median 2% above those of a method in VASP, whose static constant erred by about 25% against measured oxides. That one was 1.6 to 1.8 times too high for five of nine films with much La or Zr, and only 0.4 to 0.6 of the four highest measured constants, those of Nb₂O₅, SrTa₂O₆, LaLuO₃ and a bismuth borate.", "electronic_dielectric_constant": 3.71, "static_dielectric_constant": 19.9, "mean_born_charges_e": {"Al": 2.68, "La": 3.99, "O": -2.27}}, "run_times": ["r²SCAN+rVV10 relaxation, perturbation theory with a field and Allen–Feldman sums in our DFT code (100 atoms): 499 s on 16 vCPUs (AMD EPYC)."]}